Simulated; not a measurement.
{"formula": "CrCl3", "space_group": "R-3", "property": "orbital make-up of the electronic states", "method": {"name": "r²SCAN+U+rVV10 (U = 1 eV on Cr), with Löwdin's projections of the states", "program": "our DFT code", "known_error": "In our tests on eleven compounds of Cr to Ni, VASP's U, which acts on other orbitals than our DFT code's, gave the d states 1 to 9 points more of the valence edge, in one made the lowest empty state another band's, and moved the d states' centre up by up to 0.4 eV and the anion's p down by up to 0.6 in the five where those were compared, while another choice of orbitals often changes a share by 10 to 60% of itself."}, "notes": ["Our DFT code projects the states on free atoms' orbitals, made orthogonal by Löwdin's method, and our own script averages over energy, so counts and shares are approximate.", "A shell's centre is the mean energy of the middle 80% of its filled states, over all its element's atoms, and its marks are the means around their 10% and 90% points. Its count includes its share of the bonds, so a formally empty shell has one too.", "Energies are from the valence-band top, and states are counted down to −17 eV. A shell may have gaps between its marks, so its centre is a mean and needn't be a level. Weight in a distant band can pull a mark far out, and the centre too.", "The U lowers the filled states of the shell that it acts on and raises the empty ones, so these figures depend on its size.", "The shares of the highest filled and the lowest empty state are means over any states that are degenerate with them. Those within 0.3 eV can differ, since a flatter band nearby can outweigh that state.", "The rest of the states lies in shells that aren't named, such as most elements' outer s, or in no orbital, as between the atoms. Most metals' empty p shells aren't projected on, so their neighbours' counts and shares take in part of that weight.", "The remaining notes are on the crystal's structure and ground state.", "In our tests on five chlorides and bromides, the gap in r²SCAN with a U was up to 1.5 eV too narrow.", "r²SCAN+U+rVV10 can choose the wrong magnetic order, or give one to a crystal that really has none."], "caution": "The crystal's structure or ground state is in some doubt; see the notes after the results.", "structure": {"cell": {"a": 5.973, "c": 17.251}, "sites": [["Cr", "6c", 0, 0, 0.1665], ["Cl", "18f", 0.0007, 0.3532, 0.4226]], "relaxed_in": "r²SCAN+U+rVV10 (U = 1 eV on Cr)", "starting_structure": "a calculated one from the Materials Project"}, "values": {"filled_shells": {"Cr 3d": {"electrons_per_atom": 4.5, "centre_eV": -2.22, "lower_mark_eV": -5.2, "upper_mark_eV": -0.4}, "Cl 3p": {"electrons_per_atom": 5.4, "centre_eV": -2.27, "lower_mark_eV": -4.0, "upper_mark_eV": -0.6}}, "shares_within_0.3_eV_of_the_valence_band_top_percent": {"Cl 3p": 66, "Cr 3d": 33, "the rest": 2}, "shares_within_0.3_eV_of_the_conduction_band_bottom_percent": {"Cr 3d": 61, "Cl 3p": 34, "the rest": 6}, "shares_of_the_highest_filled_state_percent": {"Cl 3p": 64, "Cr 3d": 34, "the rest": 2}, "shares_of_the_lowest_empty_state_percent": {"Cr 3d": 63, "Cl 3p": 31, "the rest": 6}, "other_spins_edge_below_the_valence_band_top_eV": 0.56, "other_spins_edge_above_the_conduction_band_bottom_eV": 0.93, "top_and_bottom_have_opposite_spins": false}, "ground_state": {"method": "r²SCAN+U+rVV10", "program": "our DFT code", "energy_above_hull_meV_per_atom": 0, "magnetic_order": "ferromagnetic", "kind_of_order_is_decided_in_this_method": false}, "notes_on_the_results": {"notes": ["The remaining notes are on the crystal's structure and ground state.", "The magnetic order is undecided, since the lowest states are too close to rank with confidence.", "The gap depends on the order: in r²SCAN+U+rVV10 and on the same k-points, another state, with opposed spins and no net moment, has a gap that is 0.15 eV wider."]}, "run_times": {"this_property": ["Our DFT code, r²SCAN+U+rVV10 single point with density of states (8 atoms, 5×5×5 k-mesh, 11×11×11 k-mesh for the density of states, spin-polarised): 46 s on 16 vCPUs (AMD EPYC)."]}}